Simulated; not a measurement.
{"series": "Fe on B's site in cubic BN, at each charge, as a scatterer of heat", "what_changes": "the charge", "about": "These values are gathered from the members' own records, and the series may have further members that aren't given here. A pair of members is compared in the methods that have both. The methods disagree on it if two put it in opposite orders, each by more than any stated margin, and it's otherwise too close to tell if one is within that margin. Signs are counted likewise. A percentage is null where the mean size is within the margin. Agreement between methods doesn't show that they're right.", "quantities": [{"quantity": "the thermal resistivity that 1e20 defects per cm³ add at 300 K, in m K/kW", "methods_and_checks": ["Each value is from VASP's force constants in that method, our T-matrix for one defect, and phono3py's Boltzmann equation, with our own sum over the three lowest branches. HSE06 and PBEsol take part of their force constants from r²SCAN, so the three aren't independent. Scattering by free carriers is left out, and for dopants that give them the measured added resistivity is typically four times r²SCAN's. For other impurities r²SCAN's is typically off by a factor of 1.6, either way. Both missed our pass mark of 1.5. Defects nearly always lower the conductivity, so the tally of signs says little here."], "members": [{"member": "a charge of +1", "r²SCAN": 1.6, "HSE06": 1.51, "PBEsol": 1.55}, {"member": "a charge of 0", "r²SCAN": 1.79, "HSE06": 1.69, "PBEsol": 1.74}, {"member": "a charge of −1", "r²SCAN": 1.92}, {"member": "a charge of −2", "r²SCAN": 2.02, "HSE06": 1.89, "PBEsol": 1.97}], "agreement": {"all methods": {"on_each_member's_sign": {"agree": 3, "disagree": 0}, "on_each_pair's_order": {"agree": 3, "disagree": 0}}, "HSE06 against r²SCAN": {"on_each_member's_sign": {"agree": 3, "disagree": 0}, "on_each_pair's_order": {"agree": 3, "disagree": 0}, "mean_difference": -0.107, "mean_absolute_difference_as_percent_of_the_mean_size": 5.9, "mean_absolute_difference_in_changes_between_members_as_percent_of_their_mean_size": 9.5}, "PBEsol against r²SCAN": {"on_each_member's_sign": {"agree": 3, "disagree": 0}, "on_each_pair's_order": {"agree": 3, "disagree": 0}, "mean_difference": -0.05, "mean_absolute_difference_as_percent_of_the_mean_size": 2.8, "mean_absolute_difference_in_changes_between_members_as_percent_of_their_mean_size": 0.0}}}, {"quantity": "the fall in the conductivity, as a mean over directions, at 300 K with 1e20 defects per cm³, in per cent", "methods_and_checks": ["Each value is from VASP's force constants in that method, our T-matrix for one defect, and phono3py's Boltzmann equation, with our own sum over the three lowest branches. HSE06 and PBEsol take part of their force constants from r²SCAN, so the three aren't independent. Scattering by free carriers is left out, and for dopants that give them the measured added resistivity is typically four times r²SCAN's. For other impurities r²SCAN's is typically off by a factor of 1.6, either way. Both missed our pass mark of 1.5. Defects nearly always lower the conductivity, so the tally of signs says little here."], "members": [{"member": "a charge of +1", "r²SCAN": 55.8, "HSE06": 57.0, "PBEsol": 56.7}, {"member": "a charge of 0", "r²SCAN": 58.5, "HSE06": 59.8, "PBEsol": 59.4}, {"member": "a charge of −1", "r²SCAN": 60.2}, {"member": "a charge of −2", "r²SCAN": 61.5, "HSE06": 62.4, "PBEsol": 62.4}], "agreement": {"margin": 1.0, "all methods": {"on_each_member's_sign": {"agree": 3, "disagree": 0}, "on_each_pair's_order": {"agree": 3, "disagree": 0}}, "HSE06 against r²SCAN": {"on_each_member's_sign": {"agree": 3, "disagree": 0}, "on_each_pair's_order": {"agree": 3, "disagree": 0}, "mean_difference": 1.13, "mean_absolute_difference_as_percent_of_the_mean_size": 1.9, "mean_absolute_difference_in_changes_between_members_as_percent_of_their_mean_size": 7.0}, "PBEsol against r²SCAN": {"on_each_member's_sign": {"agree": 3, "disagree": 0}, "on_each_pair's_order": {"agree": 3, "disagree": 0}, "mean_difference": 0.9, "mean_absolute_difference_as_percent_of_the_mean_size": 1.5, "mean_absolute_difference_in_changes_between_members_as_percent_of_their_mean_size": 0.0}}}, {"quantity": "the guest's mean stiffness against being moved alone, as a change in per cent from that of the atom that it replaces", "methods_and_checks": ["Each value is from VASP's force constants in that method, our T-matrix for one defect, and phono3py's Boltzmann equation, with our own sum over the three lowest branches. HSE06 and PBEsol take part of their force constants from r²SCAN, so the three aren't independent. Scattering by free carriers is left out, and for dopants that give them the measured added resistivity is typically four times r²SCAN's. For other impurities r²SCAN's is typically off by a factor of 1.6, either way. Both missed our pass mark of 1.5."], "members": [{"member": "a charge of +1", "r²SCAN": 26.0, "HSE06": 25.0, "PBEsol": 18.0}, {"member": "a charge of 0", "r²SCAN": 6.0, "HSE06": 4.0, "PBEsol": 1.0}, {"member": "a charge of −1", "r²SCAN": -15.0}, {"member": "a charge of −2", "r²SCAN": -18.0, "HSE06": -18.0, "PBEsol": -20.0}], "agreement": {"margin": 2.0, "all methods": {"on_each_member's_sign": {"agree": 2, "disagree": 0, "too_close_to_tell": 1}, "on_each_pair's_order": {"agree": 3, "disagree": 0}}, "HSE06 against r²SCAN": {"on_each_member's_sign": {"agree": 3, "disagree": 0}, "on_each_pair's_order": {"agree": 3, "disagree": 0}, "mean_difference": -1.0, "mean_absolute_difference_as_percent_of_the_mean_size": 6.0, "mean_absolute_difference_in_changes_between_members_as_percent_of_their_mean_size": 4.5}, "PBEsol against r²SCAN": {"on_each_member's_sign": {"agree": 2, "disagree": 0, "too_close_to_tell": 1}, "on_each_pair's_order": {"agree": 3, "disagree": 0}, "mean_difference": -5.0, "mean_absolute_difference_as_percent_of_the_mean_size": 30.0, "mean_absolute_difference_in_changes_between_members_as_percent_of_their_mean_size": 13.6}}}]}